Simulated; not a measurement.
{"formula": "C3H3InO6", "space_group": "P6_3", "property": "point defect", "of": {"defect": "interstitial Li"}, "method": {"name": "r²SCAN+rVV10 supercell at one k-point, searched from several starting structures in PBEsol, corrected for its size, and set against HSE06's band edges", "program": "VASP 6.6.1, with our DFT code for the band edges and the permittivity, and pydefect 0.10.1 for the correction"}, "notes": ["Charges from +1 to −3 were calculated, in a supercell of 156 atoms whose images lie 12.5 Å apart. There, at one mean-value k-point, away from Γ, VASP relaxed ten defect structures with PBEsol, and then, with r²SCAN+rVV10, the best at each charge that the defect held. A relaxation stops, often at its first step in the second functional, once it is predicted to gain under 4 meV more in the first or 8 meV in the second, and that gain is counted. One that runs out of steps may have up to 50 meV left. The size correction (after Kumagai and Oba) uses a static permittivity of 4.6 to 5.0 by axis.", "Only its likeliest places were calculated, so a lower one may have been missed. Only the nearest neighbours are listed, so longer bonds may be left out.", "The remaining notes are on the crystal's structure and ground state.", "The gap in r²SCAN+rVV10 is typically 20 to 30% too narrow, by our tests."], "caution": "Some of these results are doubtful; see the notes after them.", "structure": {"cell": {"a": 12.521, "c": 6.734}, "sites": [["In", "6c", 0.0199, 0.3458, 0], ["H", "6c", -0.0148, 0.1419, 0.6744], ["H", "6c", 0.2039, 0.6971, 0.788], ["H", "6c", 0.2197, 0.5382, 0.268], ["C", "6c", 0.0802, 0.2182, 0.6601], ["C", "6c", 0.1251, 0.6066, 0.8239], ["C", "6c", 0.2243, 0.7639, 0.2827], ["O", "6c", 0.0196, 0.5775, 0.7601], ["O", "6c", 0.0477, 0.8485, 0.5531], ["O", "6c", 0.1124, 0.3187, 0.7478], ["O", "6c", 0.1469, 0.5374, 0.9313], ["O", "6c", 0.1555, 0.6815, 0.4043], ["O", "6c", 0.1736, 0.3647, 0.1812]], "relaxed_in": "r²SCAN+rVV10", "starting_structure": "a measured one from the Crystallography Open Database"}, "values": {"stable_charges": null, "transition_levels": null, "formation_energy_with_fermi_level_at_valence_band_top_eV": null, "formation_energy_with_fermi_level_in_mid_gap_eV": null}, "ground_state": {"method": "r²SCAN+rVV10", "program": "our DFT code", "energy_above_hull_meV_per_atom": 130, "magnetic_order": "none"}, "notes_on_the_results": {"notes": ["The band edges are HSE06's, by our DFT code, 6.8 eV apart. Aligned by the mean electrostatic potential, HSE06's valence-band top lies 0.78 eV below r²SCAN+rVV10's, and its conduction-band bottom 0.57 eV above r²SCAN+rVV10's, whose gap is 5.46 eV with the supercell's settings. Unless it is said below, a deep level stays put while those edges move, so its depth changes by that edge's shift.", "The defect's levels aren't settled, since at a charge of −1 and −2 the whole cell rearranged.", "The study goes on without counting those runs of the defect, so none of the numbers below is settled. That leaves no calculated state at a charge of −1 and −2, though one there may be stable. It may lie far lower, so any formation energy below may be far too high, and any charge beyond those that were calculated is a guess. As the Fermi level rises through the gap, the defect's charge goes from +1 to 0. (+1/0) lies 4.84 eV above the valence-band top and 1.97 eV below the conduction-band bottom.", "At a charge of +1, it has 4 O at 1.98 to 2.22 Å. At a charge of 0, with one unpaired electron and 53% of the atoms' spin on one In, it has 4 O at 1.93 to 2.15 Å, and one O atom has moved 0.8 Å off its site.", "Formation energy, not settled: 2.12 eV with the Fermi level in mid-gap (−1.28 eV at the valence-band top and 3.55 eV at the conduction-band bottom), with a chemical potential, counted from the element at 0 K, of −3.84 eV for Li, in equilibrium with elemental C, solid CO₂ from the Materials Project, solid In(OH)₃ from the Materials Project, solid InO(OH) from the Materials Project and solid LiIn(CO₃)₂ (structure by analogy). By these energies the crystal can't form from H₂ and O₂ at 1000 K and 1 bar (−0.71 eV for H and −1.10 eV for O), so, of the growths that its competing phases allow, the one that needs the least of those gases is taken, whether or not it is the best. Where the energy is below zero, the defect would form until it had moved the Fermi level. These energies put the crystal 130 meV per atom above its competing phases of other formulas, so it is taken as level with them, which narrows the chemical potentials' range or fixes them.", "At a charge of 0 the defect can capture a hole from the valence-band top, which frees 4.84 eV. Its luminescence isn't settled, since its levels aren't, so these numbers are only for information. The atoms then move, by 4.8 amu^½ Å in mass-weighted distance, and give 1.91 eV to phonons, so the emission peaks at 2.92 eV. Of that relaxation, 0.25 eV is the correction for the cell's size, mostly for the ions' polarisation beyond it. The motion and its forces are only those within the cell. By the forces that set off that motion, the phonons' mean energy is 58 meV, and so the Huang–Rhys factor is 33. That makes the band 0.78 eV wide at half its height in the cold, and 0.87 eV at 300 K. The two states' parabolas cross 1.1 eV up, which is the classical barrier to capture without light. Any error in HSE06's gap passes into these energies.", "At a charge of −3 at least one starting structure didn't settle, or rearranged the whole cell, and is left out.", "These further numbers aren't settled. States at a charge of −1 and −2 aren't counted, since the whole cell rearranged. If they are counted, then by r²SCAN+rVV10's own states, at +1, 0, −1 and −2, (+1/−1) lies 2.20 eV below the conduction-band bottom, and (−1/−2) lies 0.84 eV below the conduction-band bottom."], "on_the_method": {"known_error": "This sort of defect wasn't checked systematically, but donors' levels deeper than 0.1 eV were 0.4 eV from measured ones on average, and anion vacancies' 0.6 eV; formation energies were 0.5 eV off for Schottky and Frenkel pairs, nearly all in halides, and a like calculation of neutral oxygen vacancies was 0.8 eV off."}}, "run_times": {"this_property": ["Our DFT code, r²SCAN single point, 2 runs (78 atoms): 17 s (16 k-points) and 25 s (54 k-points) on 16 vCPUs.", "Our DFT code, r²SCAN single point with band energies, 3 runs (78 atoms): from 13 s (16 k-points, bands at 3 k-points) to 29 s (16 k-points, bands at 28 k-points) on 16 vCPUs (AMD EPYC), summing to 61 s.", "Our DFT code, HSE06 single point (78 atoms, 12 k-points): 3.9 min on 32 vCPUs (Intel Xeon).", "Our DFT code, r²SCAN DFPT Γ-point phonons, permittivity and Born charges with their ground state (78 atoms, 16 k-points, further k-points of its own for the field's response): 7.1 min on 16 vCPUs (AMD EPYC).", "pydefect, finite-size charge corrections, 14 runs: 2 to 3 s each on 4 vCPUs, summing to 31 s.", "Its runs, timed or not, include those on the perfect crystal, and any on an element, but not those behind its hull of competing phases."]}}